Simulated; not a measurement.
{"material": "amorphous Si₇₆La₂₄ oxynitride with 66% N", "family": "silicate glasses and oxynitrides", "design": {"base": "Si", "second": "La", "second_percent": 24, "third": null, "third_percent": 0, "fourth": null, "fourth_percent": 0, "nitrogen": 66}, "nominal_atomic_percent": {"La": 9.94, "N": 38.65, "O": 19.91, "Si": 31.49}, "method": "One cell of this glass, which learned potentials quenched from the melt and DFT then relaxed. One cell's values scatter about the glass's. Springs kept the hot anions from pairing. So fast a quench leaves more disorder than a real glass has, and the composition may really crystallise or unmix. VASP then calculated the cells in r²SCAN+rVV10 at one k-point, without spin. A cell counts as relaxed if no force is over 0.15 eV/Å. A learned potential proposes how the ions follow a strain or a field, and directions in which it slides are pinned. That can leave one cell's modulus a fifth too high. The moduli are Voigt's averages, an upper bound. Neighbours are counted within 1.32 times the cation's usual distance to its three nearest anions, and their means are over the cations. The mean bond length averages each kind of bond's median. The formation energy is from the elements' crystals and molecules, whose runs had their own cutoff and k-meshes, with no correction. The electrons' responses are plain r²SCAN's. The spectrum is of independent electrons on a finer mesh, with the empty bands raised by HSE06's shift. Tauc's line is fitted where α is 30,000 to 200,000 per cm, and no gap is given where it ends well below the cells' lowest transitions. The index is at 633 nm, from ε∞ in a finite field, with that spectrum's dispersion.", "check_against_measurements": {"summary": "Against measurements on dense films and bulk glasses of oxides and oxynitrides, this method's mean error, and its root-mean-square error in a change, were: density 1% low and 5% (45 cases); Young's modulus 18% low and 21% (29 cases); index 1% high and 3% (34 cases); dielectric constant κ 3% low and 37% (76 cases); Tauc gap 13% low and 23% (31 cases, and 1 with no value). Over amorphous materials of all sorts, they were 1% high and 2% for 50 bond lengths, and 1% high and 13% for 53 coordination numbers. No formation energy or thermal conductivity was compared.", "properties": {"density": {"bar": "met", "least_change_taken_as_resolved": "12%"}, "Young's modulus": {"bar": "missed, with an error in a change of 21% (23% among films), against a bar of 11% and 64% for predicting no change", "least_change_taken_as_resolved": "26%"}, "refractive index": {"bar": "missed, with an error in a change of 4.1% among films, against a bar of 3.5% and 19% for predicting no change", "least_change_taken_as_resolved": "7%"}, "dielectric constant κ": {"bar": "missed, with an error in a change of 37% (45% among films), against a bar of 15% and 90% for predicting no change", "least_change_taken_as_resolved": "45%"}, "Tauc gap": {"bar": "missed, with an error in a change of 23%, against a bar of 9% and 39% for predicting no change", "least_change_taken_as_resolved": "26%"}, "mean bond length": {"bar": "missed, with an error in a change of 2.7% among films, against a bar of 2% and 22% for predicting no change", "least_change_taken_as_resolved": "4%"}, "mean coordination number": {"bar": "missed, with an error in a change of 13% (15% among films), against a bar of 10% and 69% for predicting no change", "least_change_taken_as_resolved": "17%"}}}, "atoms_in_the_cell": {"La": 10, "N": 38, "O": 20, "Si": 31}, "density_g_per_cm3": 3.99, "youngs_modulus_gpa": 128.553, "mean_coordination": 4.78, "mean_bond_length_angstrom": 2.054, "formation_energy_ev_per_atom": -1.911, "static_dielectric_constant": 14.645, "refractive_index": 2.01, "tauc_gap_ev": 4.309, "bulk_modulus_gpa": 98.59, "shear_modulus_gpa": 50.111, "electronic_dielectric_constant": 3.916, "hse06_gap_between_levels_at_gamma_ev": 3.915, "failures": [], "structure_from_the_learned_potential": {"cubic_cell_side_angstrom": 10.899, "positions_angstrom": {"La": [[1.004, 4.01, 1.544], [5.894, 9.171, 10.244], [3.288, 6.866, 6.614], [8.78, 2.129, 9.487], [7.714, 7.137, 5.424], [9.692, 3.152, 5.579], [0.792, 9.795, 4.412], [7.915, 10.571, 3.659], [8.306, 3.848, 2.47], [9.808, 7.708, 1.272]], "N": [[0.71, 7.304, 5.725], [3.049, 5.562, 10.185], [5.28, 8.179, 5.871], [10.329, 2.904, 3.216], [7.886, 1.661, 7.31], [5.451, 7.014, 0.64], [3.282, 7.55, 4.202], [8.229, 8.421, 9.916], [3.007, 3.117, 2.492], [7.347, 9.929, 6.027], [7.732, 6.072, 1.402], [1.889, 2.847, 9.514], [10.307, 3.849, 8.837], [7.851, 0.088, 10.729], [6.783, 4.797, 9.728], [4.559, 1.111, 3.383], [7.086, 1.66, 2.216], [1.55, 0.926, 3.48], [5.257, 2.576, 6.792], [3.059, 4.375, 7.448], [6.147, 6.995, 3.611], [9.926, 0.303, 5.949], [3.077, 2.282, 5.376], [0.86, 6.203, 3.128], [0.822, 3.354, 6.597], [2.049, 10.751, 10.43], [2.716, 7.848, 0.158], [1.52, 7.274, 8.401], [0.093, 1.434, 0.99], [7.154, 2.191, 4.731], [5.366, 10.848, 0.917], [0.415, 6.03, 10.785], [0.545, 1.154, 8.386], [5.415, 4.298, 0.888], [3.45, 5.674, 2.159], [4.495, 3.373, 9.244], [9.201, 10.527, 8.305], [7.568, 4.245, 6.809]], "O": [[4.667, 10.888, 6.021], [5.486, 3.729, 3.374], [3.288, 9.804, 1.999], [9.71, 7.754, 7.587], [10.302, 9.868, 10.573], [3.248, 0.997, 7.968], [7.38, 6.801, 7.867], [0.924, 9.541, 1.426], [7.579, 8.679, 1.925], [5.322, 9.48, 3.418], [5.366, 5.368, 7.512], [9.061, 6.02, 9.521], [5.521, 9.62, 8.144], [10.047, 0.002, 3.084], [9.785, 7.983, 3.819], [9.499, 5.571, 4.708], [6.535, 2.174, 10.497], [9.551, 4.1, 0.443], [2.621, 5.014, 4.907], [0.756, 9.541, 7.186]], "Si": [[5.716, 3.54, 10.318], [2.969, 1.853, 3.647], [0.431, 7.873, 7.276], [5.705, 9.678, 6.547], [4.024, 1.376, 6.535], [10.679, 10.838, 7.451], [6.717, 7.304, 2.075], [4.911, 8.044, 4.208], [2.119, 1.087, 9.161], [4.642, 10.602, 2.406], [6.908, 2.667, 6.369], [0.497, 10.859, 0.404], [0.648, 2.934, 8.233], [6.481, 5.621, 0.346], [10.717, 6.666, 4.407], [4.315, 4.148, 2.267], [2.505, 6.187, 3.571], [10.15, 4.973, 10.074], [2.982, 4.114, 9.271], [2.322, 3.728, 5.976], [3.751, 6.506, 0.658], [0.045, 1.377, 2.719], [6.945, 5.21, 8.023], [8.389, 0.121, 6.822], [8.667, 7.348, 8.756], [2.418, 9.442, 0.699], [4.674, 3.885, 7.625], [6.706, 0.928, 0.731], [1.738, 6.752, 9.969], [8.834, 9.978, 9.863], [5.981, 2.137, 3.491]]}}, "structure_relaxed_by_dft": {"cubic_cell_side_angstrom": 10.9, "positions_angstrom": {"La": [[1.01, 3.994, 1.514], [5.909, 9.159, 10.262], [3.281, 6.849, 6.611], [8.799, 2.111, 9.503], [7.693, 7.135, 5.446], [9.707, 3.159, 5.593], [0.782, 9.757, 4.392], [7.916, 10.579, 3.657], [8.321, 3.842, 2.477], [9.815, 7.733, 1.278]], "N": [[0.704, 7.325, 5.709], [3.05, 5.57, 10.174], [5.266, 8.175, 5.886], [10.336, 2.905, 3.224], [7.887, 1.67, 7.31], [5.457, 7.005, 0.655], [3.267, 7.554, 4.208], [8.261, 8.418, 9.945], [2.997, 3.108, 2.484], [7.338, 9.931, 6.017], [7.745, 6.074, 1.42], [1.894, 2.847, 9.518], [10.301, 3.829, 8.838], [7.873, 0.09, 10.754], [6.784, 4.795, 9.74], [4.563, 1.112, 3.375], [7.082, 1.672, 2.222], [1.553, 0.907, 3.477], [5.259, 2.58, 6.783], [3.065, 4.369, 7.446], [6.139, 6.998, 3.626], [9.916, 0.299, 5.943], [3.078, 2.279, 5.369], [0.836, 6.221, 3.113], [0.832, 3.354, 6.606], [2.068, 10.767, 10.438], [2.713, 7.848, 0.148], [1.519, 7.264, 8.384], [0.097, 1.453, 0.994], [7.164, 2.216, 4.729], [5.377, 10.846, 0.922], [0.404, 6.024, 10.769], [0.551, 1.152, 8.378], [5.408, 4.292, 0.893], [3.438, 5.673, 2.154], [4.505, 3.37, 9.244], [9.197, 10.529, 8.304], [7.57, 4.264, 6.807]], "O": [[4.668, 10.882, 6.027], [5.458, 3.736, 3.39], [3.302, 9.79, 1.993], [9.703, 7.748, 7.579], [10.327, 9.893, 10.56], [3.248, 1.002, 7.96], [7.355, 6.829, 7.893], [0.931, 9.546, 1.429], [7.583, 8.678, 1.939], [5.316, 9.479, 3.434], [5.37, 5.375, 7.533], [9.048, 5.995, 9.48], [5.549, 9.626, 8.164], [10.049, 10.896, 3.069], [9.778, 8.01, 3.815], [9.487, 5.59, 4.709], [6.548, 2.171, 10.505], [9.533, 4.096, 0.435], [2.599, 5.011, 4.894], [0.759, 9.543, 7.187]], "Si": [[5.721, 3.536, 10.324], [2.966, 1.84, 3.642], [0.427, 7.878, 7.267], [5.707, 9.675, 6.554], [4.029, 1.378, 6.528], [10.675, 10.841, 7.442], [6.722, 7.299, 2.094], [4.901, 8.04, 4.22], [2.123, 1.088, 9.159], [4.65, 10.599, 2.409], [6.915, 2.683, 6.371], [0.512, 10.878, 0.407], [0.654, 2.931, 8.238], [6.491, 5.61, 0.366], [10.704, 6.686, 4.397], [4.301, 4.148, 2.267], [2.486, 6.194, 3.562], [10.142, 4.97, 10.063], [2.994, 4.11, 9.269], [2.325, 3.724, 5.971], [3.748, 6.506, 0.653], [0.052, 1.373, 2.725], [6.957, 5.219, 8.038], [8.381, 0.125, 6.818], [8.665, 7.353, 8.761], [2.428, 9.442, 0.691], [4.682, 3.885, 7.623], [6.715, 0.927, 0.739], [1.733, 6.753, 9.96], [8.847, 9.984, 9.871], [5.98, 2.145, 3.498]]}}, "run_times": ["melt and quench on the learned potential PET-MAD-S 1.6 (with VASP's single points, to correct its pressure), 6 runs (99 to 104 atoms): 3,523 to 9,065 s each on 4 vCPUs (AMD EPYC, Intel Xeon).", "r²SCAN+rVV10 relaxation in VASP, 6 runs (99 to 104 atoms): 258 to 1,079 s each on 16 vCPUs (AMD EPYC, Intel Xeon).", "r²SCAN response to a field in VASP, 4 runs (99 to 101 atoms): 1,915 to 2,732 s each on 16 vCPUs (AMD EPYC).", "r²SCAN+rVV10 force constants in VASP, 4 runs (99 to 101 atoms): 719 to 1,034 s each on 16 vCPUs (AMD EPYC).", "r²SCAN+rVV10 elastic constants in VASP, 6 runs (99 to 104 atoms): 800 to 1,366 s each on 16 vCPUs (AMD EPYC, Intel Xeon).", "HSE06 levels in VASP, 4 runs (99 to 101 atoms): 146 to 227 s each on 16 vCPUs (AMD EPYC, Intel Xeon).", "r²SCAN optical spectrum in VASP, 4 runs (99 to 101 atoms): 506 to 1,023 s each on 16 vCPUs (AMD EPYC, Intel Xeon)."]}